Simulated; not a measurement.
{"formula": "LaSc4Te6", "space_group": "Cmcm", "property": "orbital make-up of the electronic states", "method": {"name": "r²SCAN+rVV10, with Löwdin's projections of the states", "program": "our DFT code", "known_error": "In our tests on 61 crystals, our DFT code and VASP agreed within 0.05 eV on a centre and 1 point on a share nine times in ten, but another choice of orbitals often changes a share by 10 to 60% of itself, and typically moves a centre by 0.1 eV, or by 0.3 for an early metal's d and 0.7 for a metal's p."}, "notes": ["Our DFT code projects the states on free atoms' orbitals, made orthogonal by Löwdin's method, and our own script averages over energy, so counts and shares are approximate.", "A shell's centre is the mean energy of the middle 80% of its filled states, over all its element's atoms, and its marks are the means around their 10% and 90% points. Its count includes its share of the bonds, so a formally empty shell has one too.", "Energies are from the Fermi level, and states are counted down to −12 eV, or −17 for La 5d, Sc 3d, Te 5s and Te 5p. A shell may have gaps between its marks, so its centre is a mean and needn't be a level. Weight in a distant band can pull a mark far out, and the centre too.", "Densities of states are of both spins, and are converged to about 5%, except beside narrow peaks and in dips. Those at the Fermi level are averaged over about 0.1 eV, so beside a steep edge they take in its tail.", "The rest of the states lies in shells that aren't named, such as most elements' outer s, or in no orbital, as between the atoms. Most metals' empty p shells aren't projected on, so their neighbours' counts and shares take in part of that weight.", "The d shells of La and Sc are wide enough to take in part of the neighbours' states, so their weight in the filled states and at the Fermi level can be too high.", "The f shell of La is empty in the free atom, so its count is mixed in from other states, and its weight in the filled states and at the Fermi level depends much on the projection.", "These states are calculated without spin–orbit coupling, which would split Te 5p."], "values": {"filled_shells": {"La 5d": {"electrons_per_atom": 1.9, "centre_eV": null, "lower_mark_eV": null, "upper_mark_eV": -1.6}, "La 4f": {"electrons_per_atom": 0.2, "centre_eV": -2.43, "lower_mark_eV": -4.3, "upper_mark_eV": -0.3}, "Sc 3d": {"electrons_per_atom": 1.9, "centre_eV": -2.86, "lower_mark_eV": null, "upper_mark_eV": -0.2}, "Te 5s": {"electrons_per_atom": 1.7, "centre_eV": -12.32, "lower_mark_eV": -13.0, "upper_mark_eV": -11.2}, "Te 5p": {"electrons_per_atom": 4.6, "centre_eV": -3.96, "lower_mark_eV": -5.6, "upper_mark_eV": -2.5}}, "states_at_the_fermi_level_per_eV_per_atom": 0.5, "mean_states_per_eV_per_atom_in_ranges_from_the_fermi_level": {"−1.5 to 0 eV": 0.18, "−0.3 to 0 eV": 0.44, "0 to 0.3 eV": 0.59, "0 to 1.5 eV": 2.09}, "shares_at_the_fermi_level_percent": {"Sc 3d": 81, "Te 5p": 6, "La 5d": 4, "La 4f": 2, "the rest": 7}, "states_at_the_fermi_level_per_eV_per_atom_of_its_element": {"La 5d": 0.23, "La 4f": 0.099, "Sc 3d": 1.12, "Te 5s": 0.004, "Te 5p": 0.056}}, "structure": {"cell": {"a": 4.196, "b": 13.658, "c": 21.386}, "sites": [["La", "4c", 0, 0.1542, 0.25], ["Sc", "8f", 0, 0.0931, 0.6226], ["Sc", "8f", 0, 0.3557, 0.5357], ["Te", "4a", 0, 0, 0], ["Te", "4c", 0, 0.8303, 0.25], ["Te", "8f", 0, 0.2663, 0.0898], ["Te", "8f", 0, 0.455, 0.658]], "relaxed_in": "r²SCAN+rVV10", "starting_structure": "a calculated one from the Alexandria database"}, "ground_state": {"method": "r²SCAN+rVV10", "program": "our DFT code", "energy_above_hull_meV_per_atom": 38, "magnetic_order": "none"}, "notes_on_the_results": {"notes": ["Part of La 5d lies far down, among the s bands, which pull its lower mark down to −10.4 eV, and can pull its centre too, which comes out at −4.12 eV, so neither is given as a value.", "Part of Sc 3d lies far down, among the s bands, which pull its lower mark down to −7.5 eV, so that isn't given as a value.", "Within 1.5 eV of the Fermi level the density of states, per eV and atom and averaged over about 0.1 eV, is highest (5.26) at +1.35 eV. Within 1.5 eV of the Fermi level it is lowest (0.004) at −1.30 eV."]}, "run_times": {"this_property": ["Our DFT code, r²SCAN+rVV10 single point with density of states (22 atoms, 243 k-points, 768-point k-mesh for the density of states): 3.5 min on 16 vCPUs (AMD EPYC)."]}}